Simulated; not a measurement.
{"formula": "FeOF", "space_group": "P2_1", "property": "refractive index and optical absorption", "method": {"name": "r²SCAN+U by independent particles, moved to HSE06's gap, without excitons, local fields, phonons or spin–orbit coupling", "program": "dft", "known_error": "We have no test on magnets, and in our tests on 54 other crystals with direct gaps over 1.2 eV, it missed the refractive index measured below the gap by 3% on average."}, "notes": ["In a magnet one shift for all transitions is crude, and those within an ion's own shell, which colour many such crystals, are missing.", "The onsets share the error of HSE06's gap. In our tests on 44 magnetic insulators of 3d metals, HSE06 missed the measured gap, mostly an edge of absorption, by 0.7 eV on average, and was usually too wide.", "Coordinates of k are in the reciprocal axes of the conventional cell.", "The remaining notes are on the crystal's structure and ground state.", "In our tests on oxides, the gap in r²SCAN with a U missed measured ones by 0.5 eV on average, and was about as often too wide as too narrow.", "r²SCAN+U can choose the wrong magnetic order, or give one to a crystal that really has none."], "caution": "The crystal's structure or ground state is in some doubt; see the notes after the results.", "structure": {"cell": {"a": 4.685, "b": 4.719, "c": 9.019, "beta": 90.09}, "sites": [["Fe", "2a", 0.1995, 0, 0.0842], ["Fe", "2a", 0.2167, 0.0172, 0.7492], ["Fe", "2a", 0.2908, 0.9443, 0.4166], ["O", "2a", 0.055, 0.8064, 0.914], ["O", "2a", 0.0626, 0.7991, 0.2533], ["O", "2a", 0.4363, 0.1589, 0.5831], ["F", "2a", 0.042, 0.7768, 0.5828], ["F", "2a", 0.4466, 0.1992, 0.9184], ["F", "2a", 0.4606, 0.1816, 0.2485]], "relaxed_in": "r²SCAN+U (U = 2.5 eV on Fe)", "starting_structure": "a calculated one from the Materials Project"}, "values": {"refractive_index_at_long_wavelengths": 2.0, "electronic_permittivity": 4.0, "refractive_index_at_589_nm": 2.09, "refractive_index_at_589_nm_by_polarisation": {"along a": 2.04, "along b": 2.11, "along c": 2.13}, "birefringence_at_long_wavelengths": 0.086, "birefringence_at_589_nm": 0.093, "abbe_number": 14, "onset_of_direct_absorption_at_1_per_μm_eV": 3.68, "onset_above_band_gap_eV": 0.16, "onset_of_direct_absorption_at_10_per_μm_eV": 3.78, "direct_absorption_at_589_nm_per_μm": 0, "efficiency_of_an_ideal_solar_cell_0.5_μm_thick_by_direct_absorption_percent": 0.6}, "ground_state": {"method": "r²SCAN+U", "program": "dft", "energy_above_hull_meV_per_atom": 19, "magnetic_order": "antiferromagnetic"}, "notes_on_the_results": {"notes": ["Every transition is moved up by 1.03 eV, which makes the least direct gap 3.58 eV, as in HSE06. The band gap in HSE06 is 3.53 eV, and without phonons nothing is absorbed between the two.", "The transition across r²SCAN+U's least direct gap, at the zone-boundary point k = (0.5, 0, 0), is forbidden or nearly so: its Kane energy 2|p|²/m is under 0.01 eV. No transition at that point up to 3.0 eV higher has a mean Kane energy of 1 eV.", "The polarisations' onsets lie close together: their spread, from where one reaches 1 per μm to where all do, is 0.04 eV.", "Up to 11 eV, the mean ε₂, smoothed by 0.1 eV, has peaks of 4.6 at 4.2 eV, 4.3 at 5.8 eV and 3.6 at 7.7 eV.", "The remaining notes are on the crystal's structure and ground state.", "Another structure of this formula, one from the Materials Project in space group P4_2/m, lies 17 meV per atom below the crystal."]}, "run_times": {"this_property": ["HSE06 single point with band energies (18 atoms, 50 k-points, bands at 8 k-points, spin-polarised): 81 s on 16 vCPUs (Intel Xeon).", "r²SCAN+U single point with independent-particle optics (18 atoms, 196 k-points, 98-point k-mesh for the optics, 164 bands, k·p interpolation between the k-points, spin-polarised): 4.5 min on 16 vCPUs (Intel Xeon).", "r²SCAN+U single point with independent-particle optics (18 atoms, 196 k-points, 1 k-point for the optics, 57 empty bands, spin-polarised): 1.9 min on 16 vCPUs (Intel Xeon).", "Together these used 2.1 vCPU-hours."]}}